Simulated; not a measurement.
{"formula": "Ba3Pd8Bi", "space_group": "R3m", "property": "orbital make-up of the electronic states", "method": {"name": "r²SCAN, with Löwdin's projections of the states", "program": "our DFT code", "known_error": "In our tests on 61 crystals, our DFT code and VASP agreed within 0.05 eV on a centre and 1 point on a share nine times in ten, but another choice of orbitals often changes a share by 10 to 60% of itself, and typically moves a centre by 0.1 eV, or by 0.3 for an early metal's d and 0.7 for a metal's p."}, "notes": ["Our DFT code projects the states on free atoms' orbitals, made orthogonal by Löwdin's method, and our own script averages over energy, so counts and shares are approximate.", "A shell's centre is the mean energy of the middle 80% of its filled states, over all its element's atoms, and its marks are the means around their 10% and 90% points. Its count includes its share of the bonds, so a formally empty shell has one too.", "Energies are from the Fermi level, and states are counted down to −12 eV, or −17 for Ba 5p, Bi 6s and Bi 6p. A shell may have gaps between its marks, so its centre is a mean and needn't be a level. Weight in a distant band can pull a mark far out, and the centre too.", "Densities of states are of both spins, and are converged to about 5%, except beside narrow peaks and in dips. Those at the Fermi level are averaged over about 0.1 eV, so beside a steep edge they take in its tail.", "The rest of the states lies in shells that aren't named, such as most elements' outer s, or in no orbital, as between the atoms. Most metals' empty p shells aren't projected on, so their neighbours' counts and shares take in part of that weight.", "The empty d shell of Ba is projected on for the shares, and not for the counts.", "The d shell of Ba is wide enough to take in part of the neighbours' states, so its weight at the Fermi level can be too high.", "These states are calculated without spin–orbit coupling, which would split Ba 5p and Bi 6p."], "structure": {"cell": {"a": 5.701, "c": 27.209}, "sites": [["Ba", "3a", 0, 0, 0], ["Ba", "3a", 0, 0, 0.1291], ["Ba", "3a", 0, 0, 0.5148], ["Pd", "3a", 0, 0, 0.3143], ["Pd", "3a", 0, 0, 0.8156], ["Pd", "9b", 0.165, 0.835, 0.3988], ["Pd", "9b", 0.1658, 0.8342, 0.9], ["Bi", "3a", 0, 0, 0.6466]], "relaxed_in": "r²SCAN", "starting_structure": "a calculated one from the Alexandria database"}, "values": {"filled_shells": {"Ba 5p": {"electrons_per_atom": 5.9, "centre_eV": -13.37, "lower_mark_eV": -14.0, "upper_mark_eV": -11.8}, "Pd 4d": {"electrons_per_atom": 9.5, "centre_eV": -2.39, "lower_mark_eV": -3.8, "upper_mark_eV": -1.1}, "Bi 6s": {"electrons_per_atom": 1.8, "centre_eV": -11.02, "lower_mark_eV": -13.1, "upper_mark_eV": -5.5}, "Bi 6p": {"electrons_per_atom": 3.3, "centre_eV": -3.11, "lower_mark_eV": -5.2, "upper_mark_eV": -0.3}}, "states_at_the_fermi_level_per_eV_per_atom": 0.59, "mean_states_per_eV_per_atom_in_ranges_from_the_fermi_level": {"−1.5 to 0 eV": 1.07, "−0.3 to 0 eV": 0.61, "0 to 0.3 eV": 0.49, "0 to 1.5 eV": 0.36}, "shares_at_the_fermi_level_percent": {"Pd 4d": 60, "Bi 6p": 19, "Ba 5d": 11, "the rest": 10}, "states_at_the_fermi_level_per_eV_per_atom_of_its_element": {"Ba 5d": 0.26, "Pd 4d": 0.53, "Bi 6s": 0.022, "Bi 6p": 1.34}}, "ground_state": {"method": "r²SCAN", "program": "our DFT code", "energy_above_hull_meV_per_atom": 82, "magnetic_order": "none"}, "notes_on_the_results": {"notes": ["Within 1.5 eV of the Fermi level the density of states, per eV and atom and averaged over about 0.1 eV, is highest (3.02) at the lower end of that range. Within 1.5 eV of the Fermi level it is lowest (0.11) at +1.15 eV."]}, "run_times": {"this_property": ["Our DFT code, r²SCAN single point with density of states, 2 runs (12 atoms, 7×7×7 k-mesh, 14×14×14 k-mesh for the density of states): 3.3 to 3.7 min each on 16 vCPUs (Intel Xeon).", "Of these, the runs added for the analysis of the shells (methods run: r²SCAN) used 60 vCPU-minutes.", "Of these, the runs added for the analysis of the Fermi level (methods run: r²SCAN) used 53 vCPU-minutes.", "A calculation may also rest on runs that weren't added for it."]}}